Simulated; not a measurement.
{"material": "amorphous La₅₉Hf₄₁ oxynitride with 28% N", "family": "amorphous high-κ oxides", "design": {"base": "Hf", "second": "La", "second_percent": 59, "third": null, "third_percent": 0, "fourth": null, "fourth_percent": 0, "nitrogen": 28}, "nominal_atomic_percent": {"Hf": 16.43, "La": 23.64, "N": 16.78, "O": 43.15}, "method": "The learned potential PET-MAD-S 1.6 cooled 6 melts of about 100 atoms (starting temperature 4400 to 4500 K) at 97 to 99 K/ps, with its pressure corrected to DFT's, to 45% of their starting temperature, and then to 300 K in a few ps. r²SCAN+rVV10 then relaxed each glass's atoms and volume at 0 K. Springs kept the hot anions from pairing. So fast a quench leaves more disorder than a real glass has, and the composition may really crystallise or unmix. VASP then calculated the cells in r²SCAN+rVV10 at one k-point, without spin. A learned potential proposes how the ions follow a strain or a field, and directions in which it slides are pinned. That can leave one cell's modulus a fifth too high. The moduli are Voigt's averages, an upper bound. Neighbours are counted within 1.32 times the cation's usual distance to its three nearest anions, and their means are over the cations. The mean bond length averages each kind of bond's median. The formation energy is from the elements' crystals and molecules, with no correction. The electrons' responses are plain r²SCAN's. The spectrum is of independent electrons on a finer mesh, with the empty bands raised by HSE06's shift. Tauc's line is fitted where α is 30,000 to 200,000 per cm, and no gap is given where it ends well below the cells' lowest transitions. The index is at 633 nm, from ε∞ in a finite field, with that spectrum's dispersion.", "check_against_measurements": {"summary": "Against measurements on dense films and bulk glasses of oxides and oxynitrides, this method's mean error, and its root-mean-square error in a change, were: density 1% low and 5% (45 cases); Young's modulus 18% low and 21% (29 cases); index 1% high and 3% (34 cases); dielectric constant κ 3% low and 37% (76 cases); Tauc gap 13% low and 23% (31 cases, and 1 with no value). Over amorphous materials of all sorts, they were 1% high and 2% for 50 bond lengths, and 1% high and 13% for 53 coordination numbers. No formation energy or thermal conductivity was compared.", "properties": {"density": {"bar": "met", "least_change_taken_as_resolved": "12%"}, "Young's modulus": {"bar": "missed, with an error in a change of 21% (23% among films), against a bar of 11% and 64% for predicting no change", "least_change_taken_as_resolved": "26%"}, "refractive index": {"bar": "missed, with an error in a change of 4.1% among films, against a bar of 3.5% and 19% for predicting no change", "least_change_taken_as_resolved": "7%"}, "dielectric constant κ": {"bar": "missed, with an error in a change of 37% (45% among films), against a bar of 15% and 90% for predicting no change", "least_change_taken_as_resolved": "57%"}, "Tauc gap": {"bar": "missed, with an error in a change of 23%, against a bar of 9% and 39% for predicting no change", "least_change_taken_as_resolved": "26%"}, "mean bond length": {"bar": "missed, with an error in a change of 2.7% among films, against a bar of 2% and 22% for predicting no change", "least_change_taken_as_resolved": "4%"}, "mean coordination number": {"bar": "missed, with an error in a change of 13% (15% among films), against a bar of 10% and 69% for predicting no change", "least_change_taken_as_resolved": "17%"}}}, "known_limit": "In the comparison with measurements, five of nine films with much La or Zr had a calculated κ of 1.6 to 1.8 times the measured one, though two of LaLuO₃ had a third too little. So a rise in κ that comes from adding either may not be real.", "density_g_per_cm3": {"mean": 7.539, "standard_error": 0.071, "cells": 6}, "youngs_modulus_gpa": {"mean": 102.46, "standard_error": 4.622, "cells": 6}, "refractive_index": {"mean": 2.278, "standard_error": 0.014, "cells": 4}, "static_dielectric_constant": {"mean": 24.9, "standard_error": 1.154, "cells": 4}, "tauc_gap_ev": {"mean": 3.492, "standard_error": 0.079, "cells": 4}, "mean_coordination": {"mean": 6.129, "standard_error": 0.052, "cells": 6}, "mean_bond_length_angstrom": {"mean": 2.348, "standard_error": 0.006, "cells": 6}, "formation_energy_ev_per_atom": {"mean": -3.108, "standard_error": 0.008, "cells": 6}, "neighbours": {"Hf": {"N": {"number": 2.172, "median_distance_angstrom": 2.092}, "O": {"number": 3.273, "median_distance_angstrom": 2.097}}, "La": {"N": {"number": 1.574, "median_distance_angstrom": 2.554}, "O": {"number": 5.035, "median_distance_angstrom": 2.475}}, "N": {"Hf": {"number": 2.129, "median_distance_angstrom": 2.092}, "La": {"number": 2.198, "median_distance_angstrom": 2.554}}, "O": {"Hf": {"number": 1.256, "median_distance_angstrom": 2.097}, "La": {"number": 2.752, "median_distance_angstrom": 2.475}}}, "spectrum": {"note": "Near and below the gap it includes the defect states that so fast a quench leaves.", "photon_energy_ev": [2.5, 3.0, 3.5, 4.0, 4.5, 5.0, 5.5, 6.0, 6.5], "epsilon_2": [0.0, 0.0, 0.024, 0.441, 1.41, 2.76, 3.624, 4.319, 4.611]}, "notes_on_the_results": {"remarks": ["HSE06's highest filled and lowest empty levels at Γ, which may be a defect's, lie 3.39, 3.30, 3.47, 3.45 eV apart in the cells. It puts the six levels on each side of the gap 0.84 eV further apart, on average, than r²SCAN does.", "Tauc's line is fitted to the cells' mean r²SCAN spectrum of independent electrons, raised by that much, where α is 30,000 to 200,000 cm⁻¹. α first reaches 10,000 cm⁻¹ at 3.80 eV and 100,000 cm⁻¹ at 4.40 eV.", "The cells' own indices are 2.311, 2.242, 2.280, 2.279, and those cells' mean density is 7.543 g/cm³."]}, "run_times": ["melt and quench on the learned potential PET-MAD-S 1.6, 6 runs (97 to 102 atoms): 5,780 to 6,325 s each on 4 vCPUs (AMD EPYC, Intel Xeon).", "r²SCAN+rVV10 relaxation in VASP, 6 runs (97 to 102 atoms): 573 to 1,590 s each on 16 vCPUs (AMD EPYC, Intel Xeon).", "r²SCAN response to a field in VASP, 4 runs (100 to 102 atoms): 2,481 to 4,679 s each on 16 vCPUs (AMD EPYC, Intel Xeon).", "r²SCAN+rVV10 force constants in VASP, 4 runs (100 to 102 atoms): 1,026 to 3,025 s each on 16 vCPUs (AMD EPYC, Intel Xeon).", "r²SCAN+rVV10 elastic constants in VASP, 6 runs (97 to 102 atoms): 1,588 to 4,435 s each on 16 vCPUs (AMD EPYC, Intel Xeon).", "HSE06 levels in VASP, 4 runs (100 to 102 atoms): 417 to 640 s each on 16 vCPUs (AMD EPYC, Intel Xeon).", "r²SCAN optical spectrum in VASP, 4 runs (100 to 102 atoms): 782 to 1,052 s each on 16 vCPUs (AMD EPYC, Intel Xeon)."]}